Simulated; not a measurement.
{"property": "local vibrational modes of a defect", "host": "bulk hexagonal BN", "formula": "BN", "defect": "C on a site of B paired with N on a site of B", "symbol": "C_B–N_B", "charge": "-1", "space_group_of_the_host": "P6_3/mmc", "series": ["Local modes of C on a site of B paired with another defect, in bulk hexagonal BN", "Local modes of C_B–N_B in bulk hexagonal BN, by charge", "Local modes of C_B–N_B(-1) across hosts"], "method": "Every value is calculated by DFT, and not measured, in the plane-wave PAW program VASP 6.6.1, and is in the meta-GGA r²SCAN unless it's under another method's name. The cell has 96 sites, on the measured lattice (Wyckoff, Crystal Structures, volume 1, 1963), with one mean-value k-point, a cutoff of 500 eV and the PAW files B_GW, C_GW_new and N_GW_new. Its charge has a uniform background, and its forces no correction for that. Each run began with a rough one in PBEsol, from neutral atoms, whose mismatch in charge can set off a BRMIX warning there. The form and spin that it starts from were the lowest at this charge in HSE06, in a search of many sites, shapes and spins in our DFT code, on an earlier build, in which this charge is stable for some Fermi levels. That leaves out states whose carrier spreads into the host's bands. Such a search misses a lower form in about 4% of cases. r²SCAN relaxed that start, and moved each light atom (C#2 and N#1) by ±0.02 Å along three axes. The other force constants began as the perfect supercell's in r²SCAN, with guessed springs for new bonds. Those that a local mode needs were then calculated, by further moves along it, until at least 95% of it lay along calculated moves. That analysis is by our own code. To compare methods, the screened hybrid HSE06 and the GGAs PBEsol and RPBE were each set to relax the defect in that cell, and to move it there along the highest of those modes, up to three (only the highest of a degenerate set), allowing for a small change in their shape. All keep that one lattice. Each method's own would change its values. There is no dispersion term, spin–orbit coupling, temperature or zero-point expansion of the lattice.", "lab_check": "For modes of heavier atoms, r²SCAN passed a check against 45 measured lines in semiconductors, with none in an oxide. It found no mode for one. Its harmonic values of the rest were 2.0% off on average and 9% at worst, and its changes between defects in one host were 8% off, with the right sign in 269 of the 270 that were over 3%. HSE06 was about 2% off, and PBEsol and RPBE 3 to 4% too low. Over both H and heavier atoms, 45 isotope shifts were 4.6% off. Most of the measured lines were read in abstracts, reviews and tables, and no mode in a gap of the host's bands was among them.", "known_error": "In 95 defects in oxides, nitrides and other crystals with wide gaps, a cell of about twice this size changed local modes by 0.5% on average and 2.6% at most, but for one that relaxed otherwise. A 2×2×2 k-mesh changed those of about 120 defects by 0.2% on average and 3% at most. Harder PAW files at 950 eV changed 115 defects' modes by 0.5% on average and 7% at most. Moving every atom changed three defects' by at most 0.2%. A mode near a band's edge can count as local in one cell and not in another, and one can be missed if it's weakly localised, above all in a gap, or if it lies mostly on a displaced neighbour. Under 1,000 cm⁻¹ HSE06's values, which come from its forces, are now and then rough. ", "definitions": "A local mode here lies outside the perfect crystal's phonon bands (over 1% above their top, or in a gap and 2.5% clear of them), and has at least 30% of its kinetic energy on the light atoms and their neighbours. The defect's other atoms may have modes of their own, which are given apart, and only where they were calculated and lie over 2% above the bands. The point group is that of the atoms within about 3 Å of the defect, to 0.05 Å. Modes that it makes degenerate are given as one, at their mean, since the cell's shape and its k-points can split them, and can lower the point group too. Wavenumbers are harmonic unless they're called anharmonic, and are for each element's commonest isotope. Whether a mode shows in infrared absorption or Raman scattering isn't calculated. A light atom's force constants and own wavenumbers are with every other atom held, along its three principal axes, and aren't lines of a spectrum. Its quartiles are those of the wavenumbers among which its kinetic energy along that axis is shared once all atoms move. Inside the host's bands these are rough, since they rest mostly on the perfect crystal's force constants, and are no sharp lines. A small v is a vacancy.", "notes": ["In the search r²SCAN preferred a somewhat different structure, so in r²SCAN this one may be metastable."], "structure_in_r²SCAN": {"shape": "One N lies 0.92 Å from a 3-fold site of B, with 2 N at 1.45 to 1.46 Å. One C lies on a 3-fold site of B, with 3 N at 1.28 to 1.42 Å. Those two atoms are 3.02 Å apart.", "point_group": "C1", "atoms_Å": {"N#1": "0.000 0.000 0.000", "C#2": "-1.218 2.533 -1.117", "N#3": "-0.122 1.934 -1.411", "N#4": "-1.280 3.930 -0.875", "N#5": "-2.427 1.797 -0.976", "N#6": "1.191 -0.504 -0.663", "N#7": "-1.200 -0.484 -0.670"}, "largest_force_left_eV/Å": 0.007}, "electrons_in_r²SCAN": {"net_spin_μB": 0, "least_gap_within_one_spin_at_the_k_point_eV": 1.55, "energies_of_other_net_spins_above_it_unrelaxed_eV": {"2 μB": 1.37}}, "top_of_the_host's_phonon_bands_in_r²SCAN": "1541 cm⁻¹, from the force constants of a perfect cell of 168 sites. Those lack the long-range field of the longest longitudinal optical waves, which may lie higher, or in a gap. Without that field a gap among the optical bands can also close, and a mode in it then isn't listed.", "local_modes": [{"r²SCAN_wavenumber_cm⁻¹": 1592, "degeneracy": 1, "lies": "3% above the host's phonon bands, but so near them that the longest longitudinal optical waves, which the cell lacks, may reach it", "motion": "It mainly stretches N#3–C#2.", "shares_of_its_kinetic_energy": {"C#2": 0.5, "N#3": 0.33, "N#4": 0.03}, "moves_for_a_longest_of_1": {"C#2": "-0.89 0.41 0.21", "N#3": "0.71 -0.22 -0.12", "N#4": "0.20 -0.02 -0.01", "N#5": "0.06 -0.07 -0.01", "N#6": "0.03 0.06 -0.01"}, "changes_of_bonds_with_those_moves": {"C#2–N#3": 1.73, "C#2–N#4": -0.51, "C#2–N#5": -0.58}, "direction_of_C#2's_move": "78° from the c axis", "isotopes_in_r²SCAN": [{"change": "¹³C in place of ¹²C at C#2", "wavenumber_cm⁻¹": 1563, "shift_cm⁻¹": -29.6}, {"change": "¹⁵N in place of ¹⁴N at N#3", "wavenumber_cm⁻¹": 1575, "shift_cm⁻¹": -17.0}], "by_method_cm⁻¹": {"r²SCAN": 1592, "HSE06": 1638, "PBEsol": 1553, "RPBE": 1552}, "methods'_range_as_%_of_their_mean": 5.5}], "light_atoms_in_r²SCAN": [{"atom": "C#2", "neighbours_Å": {"N#3": 1.283, "N#4": 1.419, "N#5": 1.423}, "principal_axes": [{"axis": "-0.90 0.39 0.19", "force_constant_eV/Å²": 73.7, "own_wavenumber_cm⁻¹": 1292, "quartiles_cm⁻¹": [680, 1590, 1590]}, {"axis": "0.41 0.91 0.07", "force_constant_eV/Å²": 48.1, "own_wavenumber_cm⁻¹": 1044, "quartiles_cm⁻¹": [660, 1170, 1190]}, {"axis": "0.15 -0.14 0.98", "force_constant_eV/Å²": 17.9, "own_wavenumber_cm⁻¹": 638, "quartiles_cm⁻¹": [610, 700, 740]}]}, {"atom": "N#1", "neighbours_Å": {"N#6": 1.454, "N#7": 1.458}, "angle_between_them_°": 110, "principal_axes": [{"axis": "0.12 -0.72 -0.68", "force_constant_eV/Å²": 28.6, "own_wavenumber_cm⁻¹": 746, "quartiles_cm⁻¹": [550, 820, 850]}, {"axis": "-0.99 -0.07 -0.10", "force_constant_eV/Å²": 23.5, "own_wavenumber_cm⁻¹": 676, "quartiles_cm⁻¹": [420, 620, 850]}, {"axis": "-0.02 -0.69 0.72", "force_constant_eV/Å²": 8.43, "own_wavenumber_cm⁻¹": 405, "quartiles_cm⁻¹": [300, 440, 440]}]}], "bonds_by_method_Å": {"C#2–N#3": {"r²SCAN": 1.283, "HSE06": 1.276, "PBEsol": 1.295, "RPBE": 1.296}, "mean from N#1 to N#6 and N#7": {"r²SCAN": 1.456, "HSE06": 1.443, "PBEsol": 1.431, "RPBE": 1.45}}, "host_crystal": {"primitive_cell_Å": ["2.5040 0.0000 0.0000", "-1.2520 2.1685 0.0000", "0.0000 0.0000 6.6610"], "supercell_matrices": {"96 sites": [[3, 0, 1], [-3, 0, 1], [-2, -4, -1]]}}, "run_times": ["r²SCAN relaxation, force constants and local modes, in VASP, in the small cell (96 atoms): 1,161 s on 16 vCPUs (Intel Xeon).", "HSE06 relaxation and displacements, in VASP, in the small cell (96 atoms): 2,686 s on 16 vCPUs (Intel Xeon).", "PBEsol relaxation and displacements, in VASP, in the small cell (96 atoms): 342 s on 16 vCPUs (Intel Xeon).", "RPBE relaxation and displacements, in VASP, in the small cell (96 atoms): 357 s on 16 vCPUs (AMD EPYC).", "r²SCAN single point at another spin, in VASP, in the small cell (96 atoms): 136 s on 16 vCPUs (AMD EPYC)."]}